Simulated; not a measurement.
{"formula": "K2TcF6", "space_group": "P-3m1", "property": "magnetic ground state among collinear orders", "method": {"name": "r²SCAN", "program": "dft", "known_error": "On insulators without a U in our tests, it told rightly whether a magnet has a net moment or is an antiferromagnet in 124 of 135, missed measured ordered moments by 0.4 μB on average, and gave an order to 9 of 22 that really have none. Its competing phases and elements may have used one too. Put on one zero, their energies agreed within 0.13 meV per atom in nine of ten, but about one magnetic run in fifty ended in another state."}, "notes": ["The moments are spins alone, and a site's is that within a sphere whose radius is about 0.4 of its atom's shortest bond. That holds only a third to three quarters of a 4d or 5d ion's spin."], "caution": "Some of these results are doubtful; see the notes after them.", "structure": {"cell": {"a": 5.792, "c": 4.582}, "sites": [["K", "2d", "1/3", "2/3", 0.2934], ["Tc", "1a", 0, 0, 0], ["F", "6i", 0.1625, 0.8375, 0.7696]], "relaxed_in": "r²SCAN", "starting_structure": "a measured one from the Crystallography Open Database"}, "values": {"magnetic_order": "antiferromagnetic", "kind_of_order_is_decided_in_this_method": true, "net_moment_μB_per_formula_unit": 0.0, "site_moments_μB": {"Tc": [1.72, -1.72], "F": [0.07, -0.07]}, "list_of_orders": [{"order": "the ground state's order (spins opposed in all of the Tc–Tc pairs at 4.58 Å and 2/3 at 5.79 Å)", "energy_meV_per_magnetic_atom": -1.4}, {"order": "spins opposed in none of the Tc–Tc pairs at 4.58 Å and 2/3 at 5.79 Å", "energy_meV_per_magnetic_atom": -1.0}, {"order": "spins opposed in all of the Tc–Tc pairs at 4.58 Å and none at 5.79 Å", "energy_meV_per_magnetic_atom": -0.5}, {"order": "parallel spins", "energy_meV_per_magnetic_atom": 0}]}, "ground_state": {"method": "r²SCAN", "program": "dft", "energy_above_hull_meV_per_atom": 0}, "notes_on_the_results": {"notes": ["By their coarse meshes of k-points, the list's energies can be several meV off.", "Spins are opposed in all of the Tc–Tc pairs at 4.58 Å and in 2/3 at 5.79 Å. The spins form alternating (011) layers, 3.4 Å apart.", "This is the lowest state found from five collinear starts. The list's distances and energies, per Tc, are from rougher runs with fewer k-points, on the structure relaxed from parallel spins. With the full k-points, and relaxed only where that promised a gain, this state lies 1.4 meV per Tc below parallel spins. Relaxing this order promised next to no gain, so its structure is the one to which the parallel start relaxed. The list leaves out the state without moments, which lies at +2101.", "Without a U, the gap in r²SCAN of a compound with moments on an open d shell can be several times too narrow."]}}